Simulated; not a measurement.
{"fragment": "SiI3OCH3", "formula": "SiCH3OI3", "covered_by": "O*, 18 in the cell, or 11.7 a nm²", "face": "NbSi₂(10-12)", "about": "Part of a network of reactions for the thermal atomic layer deposition of NbSi2 on itself. The slab was cut from the crystal at rev-vdW-DF2's lattice (a = 4.810, c = 6.607 Å), and is 7.6 Å thick, with its lowest 52% of atoms held and Si outermost. In rev-vdW-DF2 it had the lowest surface energy, by only 1 to 3%, of 24 endings of 6 low-index faces that aren't polar, each in its smallest cell, at chemical potentials midway between those of the film's equilibria with its two neighbouring solids. In rev-vdW-DF2's tests of this slab with Cl, CO and an adatom, a finer k-mesh than the energies' moved an energy of adsorption by up to 0.006 eV (0.5%), a wider cell (where the site was the same) by 0.01 eV (1.0%), and more held layers by 0.03 eV (2.5%), where the percentages are of those energies' mean size.", "method": "Plane-wave PAW DFT in our DFT code. rev-vdW-DF2 made the structures and vibrations, from starts that learned potentials proposed, and r²SCAN+rVV10, optB88-vdW and RPBE are single points on those structures. optB88-vdW is close kin to rev-vdW-DF2, so their agreement shows little. RPBE has no dispersion, so it binds large fragments too weakly, to the slab and to each other. A star marks what is adsorbed. Energies are electronic, with no zero-point energy unless they say so. PET-MAD ran with D3 dispersion. The slab is Nb27Si60, with its lowest 45 atoms held, in a cell of 1.53 nm² by 27.5 Å, with a dipole correction. Its k-mesh is 2×2 shifted for structures and 3×3 shifted for energies, which are extrapolated from a Gaussian smearing of 0.2 eV. Each energy had a search for lower electronic states. rev-vdW-DF2's also tested for a magnet, and the other methods have spin only where it found one. In a bond or a structure the slab's atoms are marked (s) and the layer's (l), and z is from the slab's highest atom under the layer alone. Atoms count as bonded within 1.22 times the sum of their covalent radii plus 0.1 Å, and hollows of different stacking aren't told apart. Wavenumbers are with the slab held still, so by the reduced mass the stretch of a bond to one of its atoms is too low, by up to about half where that atom is much the lighter. The layer is held still too, so the stretch of a heavy atom's bond to one of its light atoms can be several times too low. The layer's copies are spectators, and whatever the equation names is added to them. Every structure has that same count, which stay whole on the slab but are arranged anew, and its energy is taken against the layer alone, as its own search arranged it, which needn't be the lowest way. What is added can squeeze the spectators into the rest of a small cell, which can cost more than on a wide face at this coverage. Only a metal atom that is added, bare or in a complex, may bond to spectators, and not if one of its ligands is their like. Any other bond to one counts as another species, and so as another step. Whether such a layer would form, or last at a process's temperature, isn't tested here.", "the_layer_alone_in_rev-vdW-DF2": {"copies_by_their_bonds": {"O to 2 Si": 6, "O to 2 Nb and 1 Si": 6, "O to 1 Nb and 1 Si": 3, "O to 1 Nb and 2 Si": 3}, "it_rebuilds_the_face": "It moves atoms of the slab by up to about 1.2 Å."}, "known_errors": ["Against 9 binding energies of H, O and small molecules on Ru, Rh and Ir, derived from measurements, the mean absolute error was 0.33 eV (29% of the mean size) in rev-vdW-DF2, 0.49 (43%) in r²SCAN+rVV10, 0.33 (29%) in optB88-vdW and 0.29 (25%) in RPBE. In rev-vdW-DF2, all of them were too strong. RPBE's error is mostly that of NH₃ and two alkanes, which it binds too weakly or not at all. In rev-vdW-DF2, 7 differences between them of over 0.2 eV (0.61 on average) were 25% off, and 100% had the right sign. So rev-vdW-DF2 missed our pass mark (0.2 eV and 25%, with differences under 50% off and 85% right in sign). Trends between faces are barely tested. No measured case had a halogen, a precursor or a large ligand, or was on Mo or a compound.", "That check is of clean faces. Among spectators only two values were checked, water's binding among O on Ru and CO's barrier to burning among O on Rh (with 0.44 of a layer, against the measured 0.5), and the mean absolute error was 0.18 eV (20% of the mean size) in rev-vdW-DF2, 0.33 (37%) in r²SCAN+rVV10, 0.18 (21%) in optB88-vdW and 0.27 (30%) in RPBE. These are too few for a pass.", "A lower arrangement may exist. A fragment that is no step's reactant has seldom had such a start.", "Of 161 random states and tops on covered faces, a search twice as long from another seed found one lower by over 0.1 eV for 29 (18%), by 1.12 eV at most, and only a higher one for 25. It found one for 1 of the 2 that had none.", "In 14 random cases with no spin in the narrower cells, VASP's r²SCAN+rVV10 gave the saddles' heights over their two ends within 0.008 eV of this program's on average (1.0% of their mean size), and 0.04 eV at worst."], "search": "The learned potential PET-MAD relaxed 112 starts, and then 64 changes to the lowest. The starts brought the free molecule down onto the layer or into a hole in it, or took its poses from the clean face, so a lower form may lie behind a barrier. Some were set aside, as it bonded to a spectator (5 starts). Another learned potential relaxed the lowest again. DFT relaxed 6 of the proposed structures.", "reaction": "SiI3OCH3(g) → SiI3OCH3*", "its_energy_eV": {"covered": {"rev-vdW-DF2": -0.81, "r²SCAN+rVV10": -0.85, "optB88-vdW": -1.02, "RPBE": 0.34, "range": "1.36 eV, 180% of their mean size (0.21 eV without RPBE)", "signs": "differ, but only by RPBE's"}, "clean": {"rev-vdW-DF2": -0.82, "r²SCAN+rVV10": -0.81, "optB88-vdW": -0.89, "RPBE": 0.33}}, "rise_from_the_clean_face_eV": {"rev-vdW-DF2": 0.0, "r²SCAN+rVV10": -0.04, "optB88-vdW": -0.13, "RPBE": 0.01, "range": "0.14 eV, of values near zero (0.13 eV without RPBE)", "signs": "too near zero to tell"}, "in_rev-vdW-DF2": {"bonded": "no bond to the slab", "bonded_on_the_clean_face": "I to 1 Nb", "bonds_to_the_slab_Å": "none, and the nearest contact is 3.23 Å", "own_bonds_Å": {"C1–H2": 1.1, "C1–H3": 1.1, "C1–H4": 1.1, "C1–O5": 1.45, "O5–Si6": 1.63, "Si6–I7": 2.46, "Si6–I8": 2.43, "Si6–I9": 2.49}, "bader_charge_e": 0.14, "bader_charges_e": {"C1": 0.46, "H2": 0.06, "H3": 0.04, "H4": 0.03, "O5": -1.35, "Si6": 2.17, "I7": -0.46, "I8": -0.42, "I9": -0.37}, "work_function_eV": {"the_layer_alone": 5.6, "with_it": 5.22}, "wavenumbers_cm-1": "11 17 22 28 32 39 71 76 97 112 133 161 207 210 277 384 438 746 1040 1134 1155 1429 1440 1444 2942 3022 3040", "to_the_nearest_spectators_Å": ["H3–O(l) 2.73", "H2–O(l) 2.75", "I8–O(l) 3.41"], "structure_Å": "C1 0.00 0.00 3.15; H2 -0.43 -0.68 2.40; H3 1.09 0.03 3.03; H4 -0.26 -0.35 4.16; O5 -0.57 1.31 2.92; Si6 -0.15 2.67 3.70; I7 -0.13 2.30 6.13; I8 -1.81 4.33 3.05; I9 2.11 3.47 3.06; O(l) 1.79 -1.47 0.86; O(l) -1.58 -2.40 0.59; O(l) -1.52 6.90 0.82"}, "notes": ["SiI3OCH3* is bound differently on the clean face (I to 1 Nb), so the two faces' values are of unlike states."], "doubts": ["Some of these results are doubtful; see the notes after them."], "notes_on_the_results": {"doubts": ["SiI3OCH3*, with the layer, moves an atom of the slab by about 1.22 Å, so it doesn't simply lie on the face as that was cut."]}, "run_times": ["a search for a fragment's layers with the learned potential PET-MAD (123 atoms): 10,681 s on 16 vCPUs (AMD EPYC).", "anneals by molecular dynamics, and relaxations with a learned potential, and not DFT (105 atoms): 36 s on one shared H100.", "relaxations with a learned potential, and not DFT, 2 runs (105 to 114 atoms): 1 to 2 s each on one shared H100.", "rev-vdW-DF2 relaxation of a slab in our DFT code, 9 runs (105 to 114 atoms): 90 to 592 s each on 16 vCPUs (AMD EPYC, Intel Xeon).", "rev-vdW-DF2 single point on a slab in our DFT code, with a search for lower electronic states, 4 runs (105 to 114 atoms): 99 to 610 s each on 16 vCPUs (AMD EPYC, Intel Xeon).", "a search for a fragment's poses with the learned potential PET-MAD (96 atoms): 661 s on 16 vCPUs (AMD EPYC).", "a search for a fragment's poses among spectators with the learned potential PET-MAD (114 atoms): 958 s on 16 vCPUs (AMD EPYC).", "r²SCAN+rVV10 single point on a slab in our DFT code, with a search for lower electronic states, 2 runs (105 to 114 atoms): 300 to 547 s each on 16 vCPUs (Intel Xeon).", "optB88-vdW single point on a slab in our DFT code, with a search for lower electronic states, 2 runs (105 to 114 atoms): 61 to 89 s each on 16 vCPUs (AMD EPYC).", "RPBE single point on a slab in our DFT code, with a search for lower electronic states, 2 runs (105 to 114 atoms): 36 to 66 s each on 16 vCPUs (AMD EPYC).", "rev-vdW-DF2 force constants of an adsorbate by finite differences in our DFT code, 2 runs (114 atoms): 617 to 646 s each on 16 vCPUs (AMD EPYC)."]}